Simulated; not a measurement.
{"material": "amorphous As₂₆S₇₄", "family": "infrared chalcogenide glasses", "design": {"base": "S", "second": "As", "second_percent": 26, "third": null, "third_percent": 0, "fourth": null, "fourth_percent": 0}, "nominal_atomic_percent": {"As": 26.0, "S": 74.0}, "method": "One cell of this glass, which learned potentials quenched from the melt and DFT then relaxed. One cell's values scatter about the glass's. The melts were cooled under a load, which was chosen to bring six trial glasses near their measured densities. So fast a quench leaves more disorder than a real glass has, and the composition may really crystallise or unmix. VASP then calculated the cells in r²SCAN+rVV10 at one k-point, without spin. A cell counts as relaxed if no force is over 0.15 eV/Å. A learned potential proposes how the ions follow a strain or a field, and directions in which it slides are pinned. That can leave one cell's modulus a fifth too high. The moduli are Voigt's averages, an upper bound. Neighbours are counted within 0.4 Å of the sum of their covalent radii but not across four-membered rings, and their means are over the atoms. The mean bond length averages each kind of bond's median. The formation energy is from the elements' crystals and molecules, whose runs had their own cutoff and k-meshes, with no correction. The electrons' responses are plain r²SCAN's. The spectrum is of independent electrons on a finer mesh, with the empty bands raised by HSE06's shift. Tauc's line is fitted where α is 100,000 to 400,000 per cm. The index is at 1550 nm, from that spectrum alone. The index leaves out the defects' absorption, below the Tauc gap or under 0.25 eV in r²SCAN. A nearly gapless cell's index can be a fifth from the others'.", "check_against_measurements": {"summary": "Against measurements on chalcogenide films and glasses, this method's mean error, and its root-mean-square error in a change, were: density 3% low and 4% (32 cases, and 1 with no value); Young's modulus 14% low and 20% (32 cases); index 7% high and 11% (18 cases); dielectric constant κ 4% high and 24% (8 cases, and 2 with no value); Tauc gap 22% low and 29% (27 cases). Over amorphous materials of all sorts, they were 1% high and 2% for 50 bond lengths, and 1% high and 13% for 53 coordination numbers. Between like materials the Tauc gap did no better than predicting no change. There were too few cases to judge dielectric constant κ. No formation energy or thermal conductivity was compared.", "properties": {"density": {"bar": "met", "least_change_taken_as_resolved": "10%"}, "Young's modulus": {"bar": "missed, with an error in a change of 20%, against a bar of 13% and 44% for predicting no change", "least_change_taken_as_resolved": "22%"}, "refractive index": {"bar": "missed, with an error in a change of 11%, against a bar of 3.5% and 22% for predicting no change", "least_change_taken_as_resolved": "13%"}, "mean bond length": {"bar": "missed, with an error in a change of 2.7% among films, against a bar of 2% and 22% for predicting no change", "least_change_taken_as_resolved": "4%"}, "mean coordination number": {"bar": "missed, with an error in a change of 13% (15% among films), against a bar of 10% and 69% for predicting no change", "least_change_taken_as_resolved": "17%"}}, "failed": {"Tauc gap, between like materials": "an error in a change of 29%, against a bar of 9% and 24% for predicting no change"}}, "atoms_in_the_cell": {"As": 26, "S": 74}, "density_g_per_cm3": 2.702, "youngs_modulus_gpa": 10.141, "mean_coordination": 2.26, "mean_bond_length_angstrom": 2.209, "formation_energy_ev_per_atom": -0.006, "static_dielectric_constant": 7.708, "refractive_index": 2.345, "tauc_gap_ev": 2.016, "bulk_modulus_gpa": 11.786, "shear_modulus_gpa": 3.738, "electronic_dielectric_constant": 5.59, "hse06_gap_between_levels_at_gamma_ev": 0.874, "failures": [], "structure_from_the_learned_potential": {"cubic_cell_side_angstrom": 13.731, "positions_angstrom": {"As": [[0.432, 2.672, 1.785], [3.132, 5.17, 8.996], [3.513, 11.885, 7.451], [0.377, 2.112, 9.743], [9.978, 11.501, 12.533], [13.482, 11.75, 7.379], [5.01, 5.925, 6.114], [5.264, 10.329, 11.751], [9.633, 5.45, 10.877], [2.313, 8.303, 12.229], [12.289, 9.667, 0.085], [7.869, 8.402, 11.266], [12.619, 1.105, 12.796], [4.175, 2.276, 3.583], [13.493, 12.658, 4.519], [3.728, 13.055, 1.991], [6.352, 7.432, 3.25], [8.687, 3.438, 13.488], [5.488, 10.88, 3.936], [8.524, 5.758, 5.363], [0.044, 9.17, 5.095], [6.784, 6.033, 12.737], [6.638, 11.769, 7.113], [2.538, 2.154, 6.9], [12.234, 4.526, 0.042], [10.729, 0.831, 5.451]], "S": [[12.077, 8.373, 3.792], [12.688, 13.544, 2.564], [10.025, 9.67, 0.163], [4.669, 4.467, 3.031], [8.379, 4.545, 1.746], [1.978, 11.224, 13.658], [9.843, 12.109, 3.426], [0.405, 7.187, 12.858], [12.61, 8.261, 12.032], [12.299, 11.597, 12.629], [10.207, 6.712, 6.615], [4.044, 1.52, 1.464], [13.574, 0.257, 10.913], [4.654, 2.065, 9.308], [5.314, 3.934, 8.976], [4.87, 13.244, 6.313], [0.676, 4.601, 0.617], [1.096, 6.495, 9.679], [9.53, 2.028, 10.554], [5.874, 12.609, 2.484], [2.057, 6.248, 4.265], [11.245, 12.28, 1.911], [9.225, 0.279, 3.838], [6.48, 2.868, 5.699], [2.05, 3.121, 11.048], [7.058, 6.177, 7.034], [0.548, 7.711, 8.181], [8.17, 0.552, 10.641], [3.718, 1.985, 11.181], [5.595, 12.127, 10.308], [3.962, 6.936, 7.831], [11.759, 5.628, 9.854], [10.232, 12.825, 6.826], [0.95, 10.901, 3.842], [3.735, 12.602, 9.686], [0.905, 2.085, 5.251], [12.222, 10.106, 6.424], [6.548, 3.807, 12.86], [8.383, 10.331, 9.82], [13.093, 6.99, 2.661], [3.41, 6.345, 12.709], [7.086, 0.683, 12.484], [1.552, 0.326, 4.408], [8.687, 3.761, 9.689], [0.288, 10.785, 9.372], [6.415, 2.051, 3.788], [8.475, 9.818, 7.915], [1.52, 0.737, 8.379], [10.372, 10.596, 10.476], [3.046, 5.559, 2.544], [1.594, 9.465, 8.497], [8.318, 6.327, 0.725], [11.756, 13.069, 8.155], [4.847, 7.85, 4.892], [11.719, 4.297, 8.346], [2.62, 9.365, 0.523], [8.434, 1.173, 0.177], [7.651, 1.661, 6.821], [6.287, 9.47, 2.318], [7.153, 10.584, 12.81], [11.88, 2.928, 1.632], [11.768, 5.421, 6.597], [7.401, 11.045, 5.103], [12.316, 3.194, 11.92], [5.804, 8.474, 10.474], [5.007, 6.838, 0.173], [0.143, 5.598, 3.988], [9.54, 2.452, 6.487], [5.013, 10.235, 7.471], [1.733, 4.162, 7.468], [8.547, 6.909, 9.621], [8.391, 7.714, 4.225], [3.608, 12.445, 13.508], [0.888, 1.224, 0.106]]}}, "structure_relaxed_by_dft": {"cubic_cell_side_angstrom": 13.847, "positions_angstrom": {"As": [[0.386, 2.69, 1.709], [3.018, 5.21, 8.692], [3.609, 12.025, 7.485], [0.364, 2.066, 9.672], [9.996, 11.623, 12.614], [13.717, 11.668, 7.481], [5.03, 5.992, 5.991], [5.296, 10.379, 11.774], [9.739, 5.597, 10.934], [2.349, 8.49, 12.488], [12.334, 9.784, 0.044], [7.939, 8.502, 11.292], [12.836, 1.103, 12.803], [4.342, 2.25, 3.574], [13.641, 12.681, 4.589], [3.93, 13.13, 1.997], [6.453, 7.498, 3.226], [8.641, 3.598, 13.707], [5.653, 11.009, 3.906], [8.551, 5.904, 5.463], [0.135, 9.124, 5.182], [6.799, 6.212, 12.903], [6.772, 11.869, 7.144], [2.552, 2.119, 6.818], [12.244, 4.452, 13.756], [10.85, 0.856, 5.698]], "S": [[12.231, 8.242, 4.009], [12.885, 13.649, 2.643], [10.066, 9.768, 0.092], [4.711, 4.438, 2.939], [8.389, 4.753, 1.841], [1.976, 11.371, 0.094], [9.905, 12.403, 3.456], [0.365, 7.291, 12.817], [12.727, 8.443, 12.049], [12.339, 11.722, 12.735], [10.198, 6.888, 6.721], [4.222, 1.486, 1.464], [0.041, 0.248, 10.942], [4.599, 2.197, 9.385], [5.051, 4.134, 9.144], [4.979, 13.396, 6.364], [0.544, 4.65, 0.555], [1.482, 6.368, 10.066], [9.483, 2.092, 10.783], [6.09, 12.687, 2.405], [2.059, 6.087, 4.171], [11.328, 12.552, 1.953], [9.366, 0.435, 4.0], [6.604, 2.888, 5.754], [2.014, 3.249, 10.929], [6.98, 6.313, 7.082], [0.61, 7.661, 8.823], [8.078, 0.679, 10.851], [3.61, 2.08, 11.234], [5.688, 12.194, 10.376], [3.815, 6.999, 7.654], [11.866, 5.634, 9.921], [10.457, 12.777, 6.854], [0.878, 10.882, 3.853], [3.853, 12.75, 9.743], [1.027, 2.015, 5.118], [12.462, 9.982, 6.62], [6.497, 3.984, 13.079], [8.449, 10.44, 9.883], [13.145, 6.881, 2.776], [3.426, 6.496, 12.937], [7.006, 0.8, 12.725], [1.649, 0.182, 4.431], [8.726, 3.865, 9.868], [0.363, 10.82, 9.585], [6.59, 2.148, 3.827], [8.545, 9.936, 7.972], [1.591, 0.708, 8.326], [10.423, 10.748, 10.557], [2.989, 5.352, 2.43], [1.723, 9.465, 8.939], [8.448, 6.453, 0.721], [11.948, 13.002, 8.214], [4.834, 7.908, 4.792], [11.8, 4.443, 8.3], [2.518, 9.477, 0.689], [8.373, 1.308, 0.254], [7.624, 1.576, 6.944], [6.391, 9.547, 2.315], [7.133, 10.549, 12.927], [11.945, 2.798, 1.451], [11.814, 5.693, 6.629], [7.536, 11.158, 5.128], [12.469, 3.151, 11.876], [5.864, 8.527, 10.485], [5.029, 7.003, 0.26], [0.142, 5.43, 3.997], [9.553, 2.302, 6.883], [5.102, 10.362, 7.515], [1.591, 4.125, 7.344], [8.651, 7.016, 9.624], [8.405, 7.851, 4.334], [3.662, 12.497, 13.657], [0.972, 1.285, 0.028]]}}, "run_times": ["melt and quench on a learned NEP in LAMMPS, and an anneal on PET-MAD-S 1.6, 6 runs (100 atoms): 1,163 to 1,465 s each on 4 vCPUs (AMD EPYC).", "r²SCAN+rVV10 relaxation in VASP, 6 runs (100 atoms): 311 to 2,102 s each on 16 vCPUs (AMD EPYC, Intel Xeon).", "r²SCAN response to a field in VASP, 4 runs (100 atoms): 1,249 to 3,400 s each on 16 vCPUs (AMD EPYC, Intel Xeon).", "r²SCAN+rVV10 force constants in VASP, with no result: 412 s on 16 vCPUs (AMD EPYC).", "r²SCAN+rVV10 elastic constants in VASP, 6 runs (100 atoms): 688 to 2,410 s each on 16 vCPUs (AMD EPYC, Intel Xeon).", "HSE06 levels in VASP, 4 runs (100 atoms): 73 to 203 s each on 16 vCPUs (AMD EPYC).", "r²SCAN optical spectrum in VASP, 4 runs (100 atoms): 312 to 615 s each on 16 vCPUs (AMD EPYC, Intel Xeon).", "r²SCAN+rVV10 force constants in VASP, 3 runs (100 atoms): 572 to 649 s each on 16 vCPUs (AMD EPYC, Intel Xeon)."]}